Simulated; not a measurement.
{"series": "A molecule parts over two of the surface's atoms (the etchant: HF; the surface: GaN(10-10), with one F on each top Ga and one H on each top N; the site: 1; the cation's halogens: F; the atoms to which its halves are drawn: Ga and NH)", "what_changes": "the proton's relay", "about": "These values are gathered from the members' own records, and the series may have further members that aren't given here. A pair of members is compared in the methods that have both. The methods disagree on it if two put it in opposite orders, each by more than any stated margin, and it's otherwise too close to tell if one is within that margin. Signs are counted likewise. A percentage is null where the mean size is within the margin. Agreement between methods doesn't show that they're right.", "quantities": [{"quantity": "the barrier from the lowest earlier minimum on the surface to the saddle, in eV", "methods_and_checks": ["Plane-wave PAW DFT on slabs in VASP 6.6.1, with no zero-point terms. A learned potential proposed the structures, r²SCAN+rVV10 converged them, and any other method is a single point on those. This sort of step hasn't been checked against measurements. Where 17 saddles from the same search were set against experiments, mostly for small molecules on silicon and metals, r²SCAN+rVV10's energy from the gas was off by 0.38 eV on average (70% of their mean size), and too low in 16. These checks, and any counts of repeated searches, are from calculations in our DFT code, another code. The quickest 26 of 28 steps that were searched afresh in both codes had the same sort of outcome, though in one a search found only a part of the path. Their r²SCAN+rVV10 barriers and other energies differed by a mean 0.018 eV (under 2%), and by at most 0.05 eV but for two reaction energies (0.13 and 0.28 eV), whose searches probably found different products. The other 2 weren't compared. RPBE has no dispersion term, so can put a state that dispersion binds, as it does a large adsorbed molecule, far too high. The methods' agreement is therefore also counted without it."], "members": [{"member": "HF", "note": "Its own record lists a doubt. Its path starts after some of the surface's atoms have changed their bonds, whose barrier wasn't calculated.", "r²SCAN+rVV10": 2.15, "HSE06-D3(BJ)": 2.46, "rev-vdW-DF2": 2.16, "RPBE": 2.42}, {"member": "H₂O", "note": "Only a later part of the step has a saddle."}, {"member": "none", "r²SCAN+rVV10": 1.69, "HSE06-D3(BJ)": 1.87, "rev-vdW-DF2": 1.72, "RPBE": 1.92}], "agreement": {"margin": 0.03, "all methods but RPBE": {"on_each_member's_sign": {"agree": 2, "disagree": 0}, "on_each_pair's_order": {"agree": 1, "disagree": 0}}, "all methods": {"on_each_member's_sign": {"agree": 2, "disagree": 0}, "on_each_pair's_order": {"agree": 1, "disagree": 0}}, "HSE06-D3(BJ) against r²SCAN+rVV10": {"on_each_member's_sign": {"agree": 2, "disagree": 0}, "on_each_pair's_order": {"agree": 1, "disagree": 0}, "mean_difference": 0.245, "mean_absolute_difference_as_percent_of_the_mean_size": 12.8, "mean_absolute_difference_in_changes_between_members_as_percent_of_their_mean_size": 28.3}, "rev-vdW-DF2 against r²SCAN+rVV10": {"on_each_member's_sign": {"agree": 2, "disagree": 0}, "on_each_pair's_order": {"agree": 1, "disagree": 0}, "mean_difference": 0.02, "mean_absolute_difference_as_percent_of_the_mean_size": 1.0, "mean_absolute_difference_in_changes_between_members_as_percent_of_their_mean_size": 4.3}, "RPBE against r²SCAN+rVV10": {"on_each_member's_sign": {"agree": 2, "disagree": 0}, "on_each_pair's_order": {"agree": 1, "disagree": 0}, "mean_difference": 0.25, "mean_absolute_difference_as_percent_of_the_mean_size": 13.0, "mean_absolute_difference_in_changes_between_members_as_percent_of_their_mean_size": 8.7}}}, {"quantity": "the largest rise on the whole way from the reactants to the products, any desorption included, in eV", "methods_and_checks": ["Plane-wave PAW DFT on slabs in VASP 6.6.1, with no zero-point terms. A learned potential proposed the structures, r²SCAN+rVV10 converged them, and any other method is a single point on those. This sort of step hasn't been checked against measurements. Where 17 saddles from the same search were set against experiments, mostly for small molecules on silicon and metals, r²SCAN+rVV10's energy from the gas was off by 0.38 eV on average (70% of their mean size), and too low in 16. These checks, and any counts of repeated searches, are from calculations in our DFT code, another code. The quickest 26 of 28 steps that were searched afresh in both codes had the same sort of outcome, though in one a search found only a part of the path. Their r²SCAN+rVV10 barriers and other energies differed by a mean 0.018 eV (under 2%), and by at most 0.05 eV but for two reaction energies (0.13 and 0.28 eV), whose searches probably found different products. The other 2 weren't compared. RPBE has no dispersion term, so can put a state that dispersion binds, as it does a large adsorbed molecule, far too high. The methods' agreement is therefore also counted without it."], "members": [{"member": "HF", "note": "Its own record lists a doubt. Its path starts after some of the surface's atoms have changed their bonds, whose barrier wasn't calculated. It includes the relay's own desorption. In r²SCAN+rVV10 its surface after the step lies 0.49 eV above the lowest product found, so a better way to the gas may need up to that much less.", "r²SCAN+rVV10": 2.46, "HSE06-D3(BJ)": 2.63, "rev-vdW-DF2": 2.36, "RPBE": 2.42}, {"member": "H₂O", "note": "Only a later part of the step has a saddle."}, {"member": "none", "r²SCAN+rVV10": 1.69, "HSE06-D3(BJ)": 1.87, "rev-vdW-DF2": 1.72, "RPBE": 1.92}], "agreement": {"margin": 0.03, "all methods but RPBE": {"on_each_member's_sign": {"agree": 2, "disagree": 0}, "on_each_pair's_order": {"agree": 1, "disagree": 0}}, "all methods": {"on_each_member's_sign": {"agree": 2, "disagree": 0}, "on_each_pair's_order": {"agree": 1, "disagree": 0}}, "HSE06-D3(BJ) against r²SCAN+rVV10": {"on_each_member's_sign": {"agree": 2, "disagree": 0}, "on_each_pair's_order": {"agree": 1, "disagree": 0}, "mean_difference": 0.175, "mean_absolute_difference_as_percent_of_the_mean_size": 8.4, "mean_absolute_difference_in_changes_between_members_as_percent_of_their_mean_size": 1.3}, "rev-vdW-DF2 against r²SCAN+rVV10": {"on_each_member's_sign": {"agree": 2, "disagree": 0}, "on_each_pair's_order": {"agree": 1, "disagree": 0}, "mean_difference": -0.035, "mean_absolute_difference_as_percent_of_the_mean_size": 3.1, "mean_absolute_difference_in_changes_between_members_as_percent_of_their_mean_size": 16.9}, "RPBE against r²SCAN+rVV10": {"on_each_member's_sign": {"agree": 2, "disagree": 0}, "on_each_pair's_order": {"agree": 1, "disagree": 0}, "mean_difference": 0.095, "mean_absolute_difference_as_percent_of_the_mean_size": 6.5, "mean_absolute_difference_in_changes_between_members_as_percent_of_their_mean_size": 35.1}}}, {"quantity": "the saddle's energy from the gas, in eV", "methods_and_checks": ["Plane-wave PAW DFT on slabs in VASP 6.6.1, with no zero-point terms. A learned potential proposed the structures, r²SCAN+rVV10 converged them, and any other method is a single point on those. This sort of step hasn't been checked against measurements. Where 17 saddles from the same search were set against experiments, mostly for small molecules on silicon and metals, r²SCAN+rVV10's energy from the gas was off by 0.38 eV on average (70% of their mean size), and too low in 16. These checks, and any counts of repeated searches, are from calculations in our DFT code, another code. The quickest 26 of 28 steps that were searched afresh in both codes had the same sort of outcome, though in one a search found only a part of the path. Their r²SCAN+rVV10 barriers and other energies differed by a mean 0.018 eV (under 2%), and by at most 0.05 eV but for two reaction energies (0.13 and 0.28 eV), whose searches probably found different products. The other 2 weren't compared. RPBE has no dispersion term, so can put a state that dispersion binds, as it does a large adsorbed molecule, far too high. The methods' agreement is therefore also counted without it."], "members": [{"member": "HF", "note": "Its own record lists a doubt. Its path starts after some of the surface's atoms have changed their bonds, whose barrier wasn't calculated.", "r²SCAN+rVV10": 0.9, "HSE06-D3(BJ)": 1.41, "rev-vdW-DF2": 1.15, "RPBE": 2.07}, {"member": "H₂O", "note": "Only a later part of the step has a saddle."}, {"member": "none", "r²SCAN+rVV10": 1.06, "HSE06-D3(BJ)": 1.33, "rev-vdW-DF2": 1.2, "RPBE": 1.71}], "agreement": {"margin": 0.03, "all methods but RPBE": {"on_each_member's_sign": {"agree": 2, "disagree": 0}, "on_each_pair's_order": {"agree": 0, "disagree": 1}}, "all methods": {"on_each_member's_sign": {"agree": 2, "disagree": 0}, "on_each_pair's_order": {"agree": 0, "disagree": 1}}, "HSE06-D3(BJ) against r²SCAN+rVV10": {"on_each_member's_sign": {"agree": 2, "disagree": 0}, "on_each_pair's_order": {"agree": 0, "disagree": 1}, "mean_difference": 0.39, "mean_absolute_difference_as_percent_of_the_mean_size": 39.8, "mean_absolute_difference_in_changes_between_members_as_percent_of_their_mean_size": 150.0}, "rev-vdW-DF2 against r²SCAN+rVV10": {"on_each_member's_sign": {"agree": 2, "disagree": 0}, "on_each_pair's_order": {"agree": 1, "disagree": 0}, "mean_difference": 0.195, "mean_absolute_difference_as_percent_of_the_mean_size": 19.9, "mean_absolute_difference_in_changes_between_members_as_percent_of_their_mean_size": 68.7}, "RPBE against r²SCAN+rVV10": {"on_each_member's_sign": {"agree": 2, "disagree": 0}, "on_each_pair's_order": {"agree": 0, "disagree": 1}, "mean_difference": 0.91, "mean_absolute_difference_as_percent_of_the_mean_size": 92.9, "mean_absolute_difference_in_changes_between_members_as_percent_of_their_mean_size": 325.0}}}, {"quantity": "the adsorption energy, in eV", "methods_and_checks": ["Plane-wave PAW DFT on slabs in VASP 6.6.1, with no zero-point terms. A learned potential proposed the structures, r²SCAN+rVV10 converged them, and any other method is a single point on those. This sort of step hasn't been checked against measurements. Where 17 saddles from the same search were set against experiments, mostly for small molecules on silicon and metals, r²SCAN+rVV10's energy from the gas was off by 0.38 eV on average (70% of their mean size), and too low in 16. These checks, and any counts of repeated searches, are from calculations in our DFT code, another code. The quickest 26 of 28 steps that were searched afresh in both codes had the same sort of outcome, though in one a search found only a part of the path. Their r²SCAN+rVV10 barriers and other energies differed by a mean 0.018 eV (under 2%), and by at most 0.05 eV but for two reaction energies (0.13 and 0.28 eV), whose searches probably found different products. The other 2 weren't compared. RPBE has no dispersion term, so can put a state that dispersion binds, as it does a large adsorbed molecule, far too high. The methods' agreement is therefore also counted without it."], "members": [{"member": "HF", "note": "Its own record lists a doubt. Its path starts after some of the surface's atoms have changed their bonds, whose barrier wasn't calculated.", "r²SCAN+rVV10": -1.25, "HSE06-D3(BJ)": -1.05, "rev-vdW-DF2": -1.01, "RPBE": -0.35}, {"member": "H₂O", "note": "Its own record lists a doubt. Its path starts with one bond already parted, for which no saddle was located.", "r²SCAN+rVV10": -1.41, "HSE06-D3(BJ)": -1.26, "rev-vdW-DF2": -1.23, "RPBE": -0.64}, {"member": "none", "r²SCAN+rVV10": -0.63, "HSE06-D3(BJ)": -0.54, "rev-vdW-DF2": -0.52, "RPBE": -0.2}], "agreement": {"margin": 0.03, "all methods but RPBE": {"on_each_member's_sign": {"agree": 3, "disagree": 0}, "on_each_pair's_order": {"agree": 3, "disagree": 0}}, "all methods": {"on_each_member's_sign": {"agree": 3, "disagree": 0}, "on_each_pair's_order": {"agree": 3, "disagree": 0}}, "HSE06-D3(BJ) against r²SCAN+rVV10": {"on_each_member's_sign": {"agree": 3, "disagree": 0}, "on_each_pair's_order": {"agree": 3, "disagree": 0}, "mean_difference": 0.147, "mean_absolute_difference_as_percent_of_the_mean_size": 13.4, "mean_absolute_difference_in_changes_between_members_as_percent_of_their_mean_size": 14.1}, "rev-vdW-DF2 against r²SCAN+rVV10": {"on_each_member's_sign": {"agree": 3, "disagree": 0}, "on_each_pair's_order": {"agree": 3, "disagree": 0}, "mean_difference": 0.177, "mean_absolute_difference_as_percent_of_the_mean_size": 16.1, "mean_absolute_difference_in_changes_between_members_as_percent_of_their_mean_size": 16.7}, "RPBE against r²SCAN+rVV10": {"on_each_member's_sign": {"agree": 3, "disagree": 0}, "on_each_pair's_order": {"agree": 3, "disagree": 0}, "mean_difference": 0.7, "mean_absolute_difference_as_percent_of_the_mean_size": 63.8, "mean_absolute_difference_in_changes_between_members_as_percent_of_their_mean_size": 60.3}}}, {"quantity": "the reaction energy, in eV", "methods_and_checks": ["Plane-wave PAW DFT on slabs in VASP 6.6.1, with no zero-point terms. A learned potential proposed the structures, r²SCAN+rVV10 converged them, and any other method is a single point on those. This sort of step hasn't been checked against measurements. Where 17 saddles from the same search were set against experiments, mostly for small molecules on silicon and metals, r²SCAN+rVV10's energy from the gas was off by 0.38 eV on average (70% of their mean size), and too low in 16. These checks, and any counts of repeated searches, are from calculations in our DFT code, another code. The quickest 26 of 28 steps that were searched afresh in both codes had the same sort of outcome, though in one a search found only a part of the path. Their r²SCAN+rVV10 barriers and other energies differed by a mean 0.018 eV (under 2%), and by at most 0.05 eV but for two reaction energies (0.13 and 0.28 eV), whose searches probably found different products. The other 2 weren't compared. RPBE has no dispersion term, so can put a state that dispersion binds, as it does a large adsorbed molecule, far too high. The methods' agreement is therefore also counted without it. A relay comes back unchanged, so it can't change this energy. Any differences here only show which forms of the surface and the product each case's search found."], "members": [{"member": "HF", "note": "Its own record lists a doubt. Its path starts after some of the surface's atoms have changed their bonds, whose barrier wasn't calculated. It's to the lowest product found, which is at another bond or site than the path. The path's own is +1.21 eV in r²SCAN+rVV10.", "r²SCAN+rVV10": 0.71, "HSE06-D3(BJ)": 0.92, "rev-vdW-DF2": 0.89, "RPBE": 1.41}, {"member": "H₂O", "note": "Its own record lists a doubt.", "r²SCAN+rVV10": 0.71, "HSE06-D3(BJ)": 0.92, "rev-vdW-DF2": 0.89, "RPBE": 1.41}, {"member": "none", "r²SCAN+rVV10": 0.71, "HSE06-D3(BJ)": 0.93, "rev-vdW-DF2": 0.89, "RPBE": 1.4}], "agreement": {"margin": 0.03, "all methods but RPBE": {"on_each_member's_sign": {"agree": 3, "disagree": 0}, "on_each_pair's_order": {"agree": 0, "disagree": 0, "too_close_to_tell": 3}}, "all methods": {"on_each_member's_sign": {"agree": 3, "disagree": 0}, "on_each_pair's_order": {"agree": 0, "disagree": 0, "too_close_to_tell": 3}}, "HSE06-D3(BJ) against r²SCAN+rVV10": {"on_each_member's_sign": {"agree": 3, "disagree": 0}, "on_each_pair's_order": {"agree": 0, "disagree": 0, "too_close_to_tell": 3}, "mean_difference": 0.213, "mean_absolute_difference_as_percent_of_the_mean_size": 30.0, "mean_absolute_difference_in_changes_between_members_as_percent_of_their_mean_size": null}, "rev-vdW-DF2 against r²SCAN+rVV10": {"on_each_member's_sign": {"agree": 3, "disagree": 0}, "on_each_pair's_order": {"agree": 0, "disagree": 0, "too_close_to_tell": 3}, "mean_difference": 0.18, "mean_absolute_difference_as_percent_of_the_mean_size": 25.4, "mean_absolute_difference_in_changes_between_members_as_percent_of_their_mean_size": null}, "RPBE against r²SCAN+rVV10": {"on_each_member's_sign": {"agree": 3, "disagree": 0}, "on_each_pair's_order": {"agree": 0, "disagree": 0, "too_close_to_tell": 3}, "mean_difference": 0.697, "mean_absolute_difference_as_percent_of_the_mean_size": 98.1, "mean_absolute_difference_in_changes_between_members_as_percent_of_their_mean_size": null}}}]}